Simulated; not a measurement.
{"formula": "SrCu2SeS", "space_group": "Cmcm", "property": "plasma frequency and Fermi velocity", "method": {"name": "r²SCAN", "program": "The DFT code and BoltzTraP2 26.3.1", "known_error": "In our tests on 28 metals, its plasma frequencies missed the measured ones by 13% in the median and were mostly too high, most of all in the magnets Fe and FeSn, at 1.7 and 2.6 times the measured."}, "notes": ["The remaining notes are on the crystal's structure and ground state.", "r²SCAN puts Cu's and Ag's filled d levels too high, so such a compound's gap is typically 0.6 to 1.1 eV too narrow, and can close."], "caution": "Some of these results are doubtful; see the notes after them.", "values": {"plasma_frequency_eV": null, "rms_fermi_velocity_1e5_m_per_s": null, "resistivity_times_mean_free_path_1e-16_ohm_m2": null}, "structure": {"cell": {"a": 4.042, "b": 12.211, "c": 7.861}, "sites": [["Sr", "4c", 0, 0.4456, 0.25], ["Cu", "8f", 0, 0.1868, 0.0521], ["Se", "4c", 0, 0.728, 0.25], ["S", "4a", 0, 0, 0]], "relaxed_in": "r²SCAN", "starting_structure": "a calculated one from the Alexandria database"}, "ground_state": {"method": "r²SCAN", "program": "dft", "energy_above_hull_meV_per_atom": 71, "magnetic_order": "none"}, "notes_on_the_results": {"notes": ["BoltzTraP2 interpolated the bands from 9228 irreducible k-points. The sums over the Fermi surface are at 300 K, without spin–orbit coupling. The plasma frequency is Drude's, unscreened. All electrons are taken to have one mean free path λ, which isn't calculated. Correlations that make electrons heavier are left out. The figures below failed a check, so they are only a guide, and aren't given as values.", "The plasma frequency is 0.50 eV along a, 0.29 along c and 0.17 along b, with a root mean square of 0.35. The root-mean-square velocity is 3.16 × 10⁵ m/s. On their own k-mesh, these sums have 0.009 states per eV and atom at the Fermi level.", "The resistivity times λ is 694 × 10⁻¹⁶ Ω m² along a, 2300 along c and 6000 along b, with a harmonic mean of 1500. A product of over 999 isn't given as a value, since it is only rough, and the k-mesh's noise can make it far too low.", "With under 0.02 states per eV and atom at the Fermi level the sums are unsure, since the k-meshes may miss or misjudge such small pockets of carriers. The valence and conduction bands overlap by next to nothing, if at all, so the number of carriers depends strongly on the temperature.", "These figures aren't settled: between the two densest k-meshes that were used, the lowest, the middle and the highest plasma frequency differ by 0.00, 0.03 and 0.03 eV, and their root mean square by 6%.", "A plasma frequency under 0.2 eV may be mostly the k-mesh's noise."]}, "run_times": {"this_property": ["r²SCAN single point with band energies, 20 runs (10 atoms, 240 k-points): from 8 s (bands at 81 k-points) to 32 s (bands at 1,097 k-points) on 16 vCPUs (AMD EPYC), summing to 7.4 min.", "BoltzTraP2, band interpolation and Boltzmann transport, 4 runs (10 atoms, 4 bands): from 2 s (201 irreducible k-points) to 8 s (1,224 irreducible k-points) on 4 vCPUs (AMD EPYC), summing to 17 s.", "BoltzTraP2, band interpolation and Boltzmann transport, 2 runs (10 atoms, 4 bands): 32 s (3,292 irreducible k-points) and 5.2 min (9,228 irreducible k-points) on 32 vCPUs (Intel Xeon).", "Together these used 5.1 vCPU-hours."]}}